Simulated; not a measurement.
{"formula": "NbNiRh", "space_group": "Amm2", "property": "orbital make-up of the electronic states", "method": {"name": "r²SCAN, with Löwdin's projections of the states", "program": "our DFT code", "known_error": "In our tests on 61 crystals, our DFT code and VASP agreed within 0.05 eV on a centre and 1 point on a share nine times in ten, but another choice of orbitals often changes a share by 10 to 60% of itself, and typically moves a centre by 0.1 eV, or by 0.3 for an early metal's d and 0.7 for a metal's p."}, "notes": ["Our DFT code projects the states on free atoms' orbitals, made orthogonal by Löwdin's method, and our own script averages over energy, so counts and shares are approximate.", "A shell's centre is the mean energy of the middle 80% of its filled states, over all its element's atoms, and its marks are the means around their 10% and 90% points. Its count includes its share of the bonds, so a formally empty shell has one too.", "Energies are from the Fermi level, and states are counted down to −12 eV, or −17 for Nb 4d. A shell may have gaps between its marks, so its centre is a mean and needn't be a level. Weight in a distant band can pull a mark far out, and the centre too.", "Densities of states are of both spins, and are converged to about 5%, except beside narrow peaks and in dips. Those at the Fermi level are averaged over about 0.1 eV, so beside a steep edge they take in its tail.", "The rest of the states lies in shells that aren't named, such as most elements' outer s, or in no orbital, as between the atoms. Most metals' empty p shells aren't projected on, so their neighbours' counts and shares take in part of that weight."], "values": {"filled_shells": {"Nb 4d": {"electrons_per_atom": 4.2, "centre_eV": -3.08, "lower_mark_eV": -5.2, "upper_mark_eV": -0.7}, "Ni 3d": {"electrons_per_atom": 8.8, "centre_eV": -2.08, "lower_mark_eV": -3.9, "upper_mark_eV": -0.9}, "Rh 4d": {"electrons_per_atom": 8.2, "centre_eV": -3.27, "lower_mark_eV": -5.0, "upper_mark_eV": -1.1}}, "states_at_the_fermi_level_per_eV_per_atom": 0.52, "mean_states_per_eV_per_atom_in_ranges_from_the_fermi_level": {"−1.5 to 0 eV": 1.13, "−0.3 to 0 eV": 0.54, "0 to 0.3 eV": 0.67, "0 to 1.5 eV": 0.79}, "shares_at_the_fermi_level_percent": {"Nb 4d": 38, "Ni 3d": 26, "Rh 4d": 24, "the rest": 11}, "states_at_the_fermi_level_per_eV_per_atom_of_its_element": {"Nb 4d": 0.6, "Ni 3d": 0.41, "Rh 4d": 0.38}}, "structure": {"cell": {"a": 3.895, "b": 3.585, "c": 12.06}, "sites": [["Nb", "2a", 0, 0, 0], ["Nb", "2b", 0.5, 0, 0.1972], ["Ni", "2a", 0, 0, 0.3458], ["Ni", "2b", 0.5, 0, 0.5256], ["Rh", "2a", 0, 0, 0.6768], ["Rh", "2b", 0.5, 0, 0.8569]], "relaxed_in": "r²SCAN", "starting_structure": "a calculated one from the Alexandria database"}, "ground_state": {"method": "r²SCAN", "program": "our DFT code", "energy_above_hull_meV_per_atom": 41, "magnetic_order": "none"}, "notes_on_the_results": {"notes": ["Within 1.5 eV of the Fermi level the density of states, per eV and atom and averaged over about 0.1 eV, is highest (2.09) at −1.40 eV. Within 1.5 eV of the Fermi level it is lowest (0.52) at −0.05 eV."]}, "run_times": {"this_property": ["Our DFT code, r²SCAN single point with density of states (6 atoms, 900 k-points, 6,137-point k-mesh for the density of states): 48 s on 16 vCPUs (AMD EPYC)."]}}